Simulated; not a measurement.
{"formula": "BiMg2O2(AsO4)", "space_group": "Cmcm", "property": "point defect", "of": {"defect": "Bi vacancy"}, "method": {"name": "r²SCAN supercell at one k-point, searched from several starting structures in PBEsol, corrected for its size, and set against HSE06's band edges", "program": "VASP 6.6.1, with our DFT code for the band edges and the permittivity, and pydefect 0.10.1 for the correction", "known_error": "This sort of defect wasn't checked systematically, but donors' levels deeper than 0.1 eV were 0.4 eV from measured ones on average, and anion vacancies' 0.6 eV; formation energies were 0.5 eV off for Schottky and Frenkel pairs, nearly all in halides, and a like calculation of neutral oxygen vacancies was 0.8 eV off."}, "notes": ["Charges from +1 to −3 were calculated, in a supercell of 80 atoms whose images lie 9.6 Å apart. There, at one mean-value k-point, away from Γ, VASP relaxed 24 defect structures with PBEsol, and then, with r²SCAN, the best at each charge that the defect held. A relaxation stops, often at its first step in the second functional, once it is predicted to gain under 4 meV more in the first or 8 meV in the second, and that gain is counted. One that runs out of steps may have up to 50 meV left. The size correction (after Kumagai and Oba) uses a static permittivity of 8 to 42 by axis.", "The band edges are HSE06's, by our DFT code, 4.9 eV apart. Aligned by the mean electrostatic potential, HSE06's valence-band top lies 0.56 eV below r²SCAN's, and its conduction-band bottom 0.24 eV above r²SCAN's, whose gap is 4.06 eV with the supercell's settings. These values leave out spin–orbit coupling, which narrows the ground state's gap by 0.40 eV. Unless it is said below, a deep level stays put while those edges move, so its depth changes by that edge's shift.", "The remaining notes are on the crystal's structure and ground state.", "With spin–orbit coupling a gap in r²SCAN is usually too narrow, so it needn't be nearer the real one than the gap without."], "caution": "Some of these results are doubtful; see the notes after them.", "values": {"stable_charges": null, "transition_levels": null, "formation_energy_with_fermi_level_at_valence_band_top_eV": null, "formation_energy_with_fermi_level_in_mid_gap_eV": null}, "structure": {"cell": {"a": 7.895, "b": 12.276, "c": 5.4}, "sites": [["Bi", "4c", 0, 0.093, 0.25], ["Mg", "8g", 0.1951, 0.4081, 0.25], ["As", "4c", 0, 0.6982, 0.25], ["O", "8e", 0.1696, 0, 0], ["O", "8f", 0, 0.3825, 0.0051], ["O", "8g", 0.1759, 0.7729, 0.25]], "relaxed_in": "r²SCAN", "starting_structure": "a calculated one from the Materials Project"}, "ground_state": {"method": "r²SCAN", "program": "our DFT code", "energy_above_hull_meV_per_atom": 12, "magnetic_order": "none"}, "notes_on_the_results": {"notes": ["The defect's levels aren't settled, since at a charge of +1 and 0 the whole cell rearranged. Started from the same rearrangement, the perfect supercell falls by 0.74 eV in PBEsol, so at the search's rough settings the crystal itself isn't stable.", "The study goes on without counting those runs of the defect, so none of the numbers below is settled. That leaves no calculated state at a charge of +1 and 0, though one there may be stable. It may lie far lower, so any formation energy below may be far too high, and any charge beyond those that were calculated is a guess. Started from the distortion around one of the defect's states, the perfect supercell falls by 0.75 eV in PBEsol, and each state's energy may hold a gain of that kind. As the Fermi level rises through the gap, the defect's charge goes from 0 to −1, then −2, then −3. (0/−1) isn't settled: at a charge of 0, a state that holds its hole may be missing. (−1/−2) isn't settled: at a charge of −1, a further hole may well be held like the one before it, but this method can't show by how much. (−2/−3) lies 2.51 eV above the valence-band top and 2.34 eV below the conduction-band bottom: its hole traps itself on a single O (one with 1 Bi and 2 Mg neighbours). That comes from the closed shell's own orbital, counted from the band edge, which avoids the self-interaction that spreads such a carrier. This level moves with that edge, so HSE06's shift is no part of its depth. It isn't known whether the defect can turn positive.", "At a charge of −3, its 4 nearest O (at first 2.22 Å away) move by 0.2 to 0.4 Å outwards. At a charge of −2 the defect has the trapped hole. 71% of its orbital is on one O, with 11% on another O nearby. The first O's 2 bonds to Mg, of 1.94 Å, lengthen by between 0.07 and 0.09 Å, and its bond to Bi, of 2.10 Å, lengthens by 0.17 Å.", "Formation energy, not settled: 2.96 eV with the Fermi level in mid-gap (7.49 eV or less at the valence-band top and −4.23 eV at the conduction-band bottom), under the conditions of growth that favour the defect most, with a chemical potential, counted from the element at 0 K, of −1.64 eV for Bi, in equilibrium with O₂ gas at 1000 K and 1 bar, solid MgO from the Materials Project, solid BiMgO(AsO₄) (structure by analogy) and solid Mg₁₇O₄(AsO₆)₂(AsO₄)₄ from the Materials Project. Under the conditions that favour it least, it costs 1.64 eV more. Where the energy is below zero, the defect would form until it had moved the Fermi level. These energies put the crystal 12 meV per atom above its competing phases of other formulas, which is within the functional's error, so it is taken as level with them, which narrows the chemical potentials' range or fixes them.", "At a charge of −2 the defect can capture an electron from the conduction-band bottom, which frees 2.34 eV. Its luminescence isn't settled, since its levels aren't, so these numbers are only for information. The atoms then move, by 3.5 amu^½ Å in mass-weighted distance, and give 1.15 eV to phonons, so the emission peaks at 1.19 eV. Of that relaxation, 0.47 eV is the correction for the cell's size, mostly for the ions' polarisation beyond it. The motion and its forces are only those within the cell. By the forces that set off that motion, the phonons' mean energy is 53 meV, and so the Huang–Rhys factor is 22. That makes the band 0.58 eV wide at half its height in the cold, and 0.66 eV at 300 K. The two states' parabolas cross 0.31 eV up, which is the classical barrier to capture without light. Any error in HSE06's gap passes into these energies.", "At a charge of +1, 0 and −1 at least one starting structure didn't settle, or rearranged the whole cell, and is left out. At a charge of −1 or above, the vacancy's holes can bond the anions around it in many ways. So further starting structures brought those anions together, or moved one towards the empty site. The most promising new structures, if any, were also relaxed in r²SCAN, and count where it finds them clearly lower. A still lower one isn't ruled out.", "These further numbers aren't settled. States at a charge of +1 and 0 aren't counted, since the whole cell rearranged. A state at a charge of −1 isn't counted, since this method can't put a further, loosely held hole on the same footing as the trapped first one. If they are counted, then by r²SCAN's own states, at +1, 0, −1, −2 and −3, without the trapped one, the metastable (0/−1) lies 0.94 eV above the valence-band top, (+1/−1) lies 1.07 eV above the valence-band top, (−1/−2) lies 1.54 eV above the valence-band top and the uncounted state at a charge of 0 misses being stable by 0.13 eV. A rearranged cell's energy may include the 0.74 eV that the perfect supercell gains too.", "The remaining notes are on the crystal's structure and ground state.", "Without spin–orbit coupling, a wide gap in r²SCAN of an oxide of Bi is typically within about 10% of the measured edge of absorption."]}, "run_times": {"this_property": ["Our DFT code, r²SCAN single point (20 atoms, 48 k-points): 12 s on 4 vCPUs (AMD EPYC).", "Our DFT code, HSE06 single point with band energies (20 atoms, 36 k-points, bands at 4 k-points): 81 s on 16 vCPUs (AMD EPYC).", "Our DFT code, r²SCAN single point with band energies (20 atoms, 90 k-points, bands at 4 k-points): 18 s on 4 vCPUs (AMD EPYC).", "Our DFT code, r²SCAN DFPT Γ-point phonons, permittivity and Born charges with their ground state (20 atoms, 48 k-points, further k-points of its own for the field's response): 60 s on 16 vCPUs (AMD EPYC).", "pydefect, finite-size charge corrections, 33 runs: 2 to 12 s each on 4 vCPUs (AMD EPYC), summing to 2.3 min.", "Its runs, timed or not, include those on the perfect crystal, and any on an element, but not those behind its hull of competing phases."]}}